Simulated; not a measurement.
{"formula": "Sr2La2MgRu3O12", "space_group": "P1", "property": "magnetic ground state among collinear orders", "method": {"name": "r²SCAN", "program": "dft", "known_error": "On oxides and halides that come out as metals without a U in our tests, it told rightly whether a magnet has a net moment or is an antiferromagnet in 25 of 44, and gave moments to 32 of 38 that have no magnetic order. Its competing phases and elements may have used one too. Put on one zero, their energies agreed within 0.13 meV per atom in nine of ten, but about one magnetic run in fifty ended in another state."}, "notes": ["The moments are spins alone, and a site's is that within a sphere whose radius is about 0.4 of its atom's shortest bond. That holds only a third to three quarters of a 4d or 5d ion's spin.", "A label such as Ru1 counts that element's sites, in the structure's order.", "Without a U, r²SCAN can turn an insulating oxide or halide with moments into a metal.", "r²SCAN can give a metal moments that are too large, or that the real one lacks, and can choose the wrong order."], "caution": "Some of these results are doubtful; see the notes after them.", "values": {"magnetic_order": "ferromagnetic", "kind_of_order_is_decided_in_this_method": true, "net_moment_μB_per_formula_unit": 6.0, "magnetisation_T": 0.29, "site_moments_μB": {"Ru1": 1.1, "Ru2": 1.34, "Ru3": 0.9, "O1": 0.1, "O2": 0.11, "O3": 0.11, "O4": 0.09, "O5": 0.13, "O6": 0.14, "O7": 0.11, "O8": 0.11, "O9": 0.13, "O10": 0.12, "O11": 0.14, "O12": 0.11}, "spin_polarisation_at_fermi_level_percent": -100, "whole_band_gap_of_the_insulating_spin_eV": 1.18, "list_of_orders": [{"order": "parallel spins", "energy_meV_per_magnetic_atom": 0}, {"order": "spins opposed in none of the Ru2–Ru3 pairs at 3.94 Å, 1/4 of the Ru1–Ru3 pairs at 3.95 Å and half of the Ru1–Ru2 pairs at 5.55 Å", "energy_meV_per_magnetic_atom": 16.2}, {"order": "spins opposed in none of the Ru2–Ru3 pairs at 3.94 Å, half of the Ru1–Ru3 pairs at 3.95 Å and none of the Ru1–Ru2 pairs at 5.55 Å", "energy_meV_per_magnetic_atom": 17.5}]}, "structure": {"cell": {"a": 5.585, "b": 5.58, "c": 7.867, "alpha": 90.11, "beta": 89.61, "gamma": 90.02}, "sites": [["Sr", "1a", 0, 0, 0], ["Sr", "1a", 0.4403, 0.5048, 0.4896], ["La", "1a", 0.5012, 0.5107, 0.0001], ["La", "1a", 0.9321, 0.0175, 0.4889], ["Mg", "1a", 0.4661, 0.0065, 0.2448], ["Ru", "1a", 0.4692, 0.0077, 0.7449], ["Ru", "1a", 0.9697, 0.5061, 0.2439], ["Ru", "1a", 0.9703, 0.508, 0.7451], ["O", "1a", 0.1763, 0.2154, 0.7057], ["O", "1a", 0.1796, 0.2284, 0.2808], ["O", "1a", 0.2482, 0.7156, 0.2084], ["O", "1a", 0.263, 0.7128, 0.784], ["O", "1a", 0.46, 0.0786, 0.9891], ["O", "1a", 0.4843, 0.9499, 0.5014], ["O", "1a", 0.6839, 0.2954, 0.7075], ["O", "1a", 0.6987, 0.2868, 0.2772], ["O", "1a", 0.755, 0.7918, 0.782], ["O", "1a", 0.7497, 0.7755, 0.2137], ["O", "1a", 0.9566, 0.4413, 0.9977], ["O", "1a", 0.9762, 0.5833, 0.4913]], "relaxed_in": "r²SCAN", "starting_structure": "a calculated one from the Materials Project"}, "ground_state": {"method": "r²SCAN", "program": "dft", "energy_above_hull_meV_per_atom": 4}, "notes_on_the_results": {"notes": ["By their coarse meshes of k-points, the list's energies can be several meV off.", "The polarisation is averaged over about 0.1 eV, and is negative since it favours the minority spin.", "Learned potentials relaxed some other structures of this formula and put them higher, and DFT didn't calculate them, so one may still be lower.", "The pairs that O bridges at over 140° are Ru–O–Ru at 3.92 Å (158°) and 3.95 Å (153 to 157°).", "This is the lowest state found from 34 collinear starts. The list's distances and energies, per Ru, are from rougher runs with fewer k-points, on the structure relaxed from parallel spins. With the two compared states relaxed and with the full k-points, the best other state lies 15.4 meV per Ru higher. The list leaves out further states, from +19.1 up.", "It is a half-metal, with its gap in the majority spin.", "The ground state leaves out spin–orbit coupling, which is strong on Ru, and can change or remove the moments, and with them the order and any gap."]}}